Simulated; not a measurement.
{"series": "Co adatoms on Co(0001), under strain", "what_changes": "the biaxial strain", "about": "These values are gathered from the members' own records, and the series may have further members that aren't given here. A pair of members is compared in the methods that have both. The methods disagree on it if two put it in opposite orders, each by more than any stated margin, and it's otherwise too close to tell if one is within that margin. Signs are counted likewise. A percentage is null where the mean size is within the margin. Agreement between methods doesn't show that they're right.", "quantities": [{"quantity": "barrier for hopping, in the easiest direction, in eV", "methods_and_checks": [{"for": ["3% of biaxial compression", "1.5% of biaxial compression", "1.5% of biaxial tension", "3% of biaxial tension"], "about": "Plane-wave PAW in the DFT code. Sites and paths were searched on a learned potential that was corrected to each member's first method, and were converged in every semilocal one, while any hybrid's values are single points. A barrier for hopping is the highest saddle on the lowest route that was found from the adatom's lowest site to a copy of it, less that site's energy. On flat faces, mostly of metals, r²SCAN+rVV10's barriers have a median error of 26% against 87 measurements, which misses our mark of 20%. No strained, capped, alloyed or partly covered metal was among them."}, {"for": ["no strain"], "about": "Plane-wave PAW in the DFT code. Sites and paths were searched on a learned potential that was corrected to each member's first method, and were converged in every semilocal one, while any hybrid's values are single points. A barrier for hopping is the highest saddle on the lowest route that was found from the adatom's lowest site to a copy of it, less that site's energy. On flat faces, mostly of metals, r²SCAN+rVV10's barriers have a median error of 26% against 87 measurements, which misses our mark of 20%."}], "members": [{"member": "3% of biaxial compression", "RPBE": 0.11, "r²SCAN+rVV10": 0.048}, {"member": "1.5% of biaxial compression", "RPBE": 0.121, "r²SCAN+rVV10": 0.062}, {"member": "no strain", "RPBE": 0.129, "r²SCAN+rVV10": 0.067}, {"member": "1.5% of biaxial tension", "RPBE": 0.135, "r²SCAN+rVV10": 0.068}, {"member": "3% of biaxial tension", "RPBE": 0.138, "r²SCAN+rVV10": 0.056}], "agreement": {"margin": 0.02, "r²SCAN+rVV10 against RPBE": {"on_each_member's_sign": {"agree": 5, "disagree": 0}, "on_each_pair's_order": {"agree": 0, "disagree": 0, "too_close_to_tell": 10}, "mean_difference": -0.0664, "mean_absolute_difference_as_percent_of_the_mean_size": 52.4, "mean_absolute_difference_in_changes_between_members_as_percent_of_their_mean_size": null}}}, {"quantity": "adsorption energy, in eV", "methods_and_checks": ["Plane-wave PAW in the DFT code. Sites and paths were searched on a learned potential that was corrected to each member's first method, and were converged in every semilocal one, while any hybrid's values are single points. An adsorption energy is from the clean slab and the free atom, and is negative where the atom binds. Against 26 measured adsorption energies of metal atoms, nearly all on metals, r²SCAN+rVV10's median error is 26% (0.53 eV; always guessing the measured median gives 15%), and it binds too strongly in 21. That misses our mark of 10%."], "members": [{"member": "3% of biaxial compression", "RPBE": -3.277, "r²SCAN+rVV10": -3.902}, {"member": "1.5% of biaxial compression", "RPBE": -3.326, "r²SCAN+rVV10": -3.956}, {"member": "no strain", "RPBE": -3.358, "r²SCAN+rVV10": -3.978}, {"member": "1.5% of biaxial tension", "RPBE": -3.396, "r²SCAN+rVV10": -3.979}, {"member": "3% of biaxial tension", "RPBE": -3.436, "r²SCAN+rVV10": -3.961}], "agreement": {"margin": 0.02, "r²SCAN+rVV10 against RPBE": {"on_each_member's_sign": {"agree": 5, "disagree": 0}, "on_each_pair's_order": {"agree": 6, "disagree": 0, "too_close_to_tell": 4}, "mean_difference": -0.597, "mean_absolute_difference_as_percent_of_the_mean_size": 17.8, "mean_absolute_difference_in_changes_between_members_as_percent_of_their_mean_size": 64.9}}}]}